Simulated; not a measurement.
{"formula": "CsCeI4", "space_group": "C2/c", "property": "electric field gradients and quadrupole couplings", "method": {"name": "r²SCAN+U (U = 1 eV on Ce)", "program": "dft", "known_error": "In our tests on 74 crystals, none a known magnet or with a U, 83 quadrupole couplings lay typically 10% from the measured ones, but small ones can be far off, and in four salts with nearly degenerate d orbitals Fe's Mössbauer splittings were mostly 1.6 to 3 times too large."}, "notes": ["The gradients are for atoms at rest. Vzz is the tensor's principal value of largest size. A coupling is the size of eQVzz/h, for the isotope's tabulated quadrupole moment Q (Stone, IAEA, INDC(NDS)-0833, 2021). A site's number counts its element's sites in the structure's order.", "Spin–orbit coupling is left out, which can move the gradients at and beside Ce and I. In our tests it moved some heavy elements' by next to nothing, and Bi's in Bi₂Se₃ by over half.", "The gradients are those of the magnetic state, whose order, uneven filling of the orbitals or slight distortion can give a site a gradient or an asymmetry that the structure's symmetry forbids. Where it makes a site's atoms differ, the largest is given. An NQR line leaves out the hyperfine field of that order, which would split it.", "The remaining notes are on the crystal's structure and ground state.", "In our tests on UO₂, CeO₂ and CeF₃, the gap in r²SCAN+U was about 1 to 3 eV too narrow (against the measured gaps in Chen and Kaltsoyannis, J. Phys. Chem. C 126, 11426, 2022; Lukens et al., Chemical Science, 2023; and Itoh et al., Journal of Luminescence, 2009).", "r²SCAN+U can choose the wrong magnetic order, or give one to a crystal that really has none."], "caution": "The crystal's structure or ground state is in some doubt; see the notes after the results.", "structure": {"cell": {"a": 9.863, "b": 15.83, "c": 7.756, "beta": 104.54}, "sites": [["Cs", "4e", 0, 0.1359, 0.25], ["Ce", "4e", 0, 0.4964, 0.25], ["I", "8f", 0.1015, 0.3435, 0.5357], ["I", "8f", 0.236, 0.0645, 0.9149]], "relaxed_in": "r²SCAN+U (U = 1 eV on Ce)", "starting_structure": "a calculated one from the Alexandria database"}, "values": {"sites": {"Cs": {"Vzz_1e21_V_per_m2": 4.31, "asymmetry": 0.57, "isotope": "133Cs", "quadrupole_coupling_size_MHz": 0.357, "highest_NQR_line_MHz": 0.074}, "Ce": {"Vzz_1e21_V_per_m2": null}, "I1": {"Vzz_1e21_V_per_m2": -23.8, "asymmetry": 0.56, "Vzz_axis": "at 88° to its shortest bond (to Ce)", "isotope": "127I", "quadrupole_coupling_size_MHz": 395, "highest_NQR_line_MHz": 112}, "I2": {"Vzz_1e21_V_per_m2": -25.0, "asymmetry": 0.5, "Vzz_axis": "at 90° to its shortest bond (to Ce)", "isotope": "127I", "quadrupole_coupling_size_MHz": 415, "highest_NQR_line_MHz": 119}}}, "ground_state": {"method": "r²SCAN+U", "program": "dft", "energy_above_hull_meV_per_atom": 58, "magnetic_order": "ferromagnetic", "kind_of_order_is_decided_in_this_method": false}, "notes_on_the_results": {"notes": ["In 10²¹ V/m², Vzz comes out as +1.19 (asymmetry 0.44) at Ce. That isn't given as a value, since the f shell may be partly filled, and this calculation can't be relied on for which of its orbitals are filled.", "By Löwdin's projections, I1's p orbital along the axis of Vzz holds 1.86 electrons, and the two across it 1.72 each on average; I2's p orbital along the axis of Vzz holds 1.88 electrons, and the two across it 1.73 each on average. These counts move charge from anions to cations, so they compare only between sites with like neighbours, and to about 0.03 electron. In our tests an imbalance of under 0.2 electron followed the gradient poorly.", "The remaining notes are on the crystal's structure and ground state.", "The magnetic order is undecided, since the lowest states are too close to rank with confidence.", "The electrons with a U may settle in several states, and this is the lowest that a search found in this cell."]}, "run_times": {"this_property": ["r²SCAN+U single point with electric field gradients (12 atoms, 80 k-points, spin-polarised): 36 s on 16 vCPUs (AMD EPYC).", "r²SCAN+U single point (12 atoms, 80 k-points, spin-polarised): 3.3 min on 16 vCPUs (Intel Xeon).", "Together these used 62 vCPU-minutes."]}}